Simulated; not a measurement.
{"subject": "α-Ga₂O₃ with H on 2.08% of the O sites (1.3×10²¹ cm⁻³)", "series": ["Dopants on 2.08% of the O sites of α-Ga₂O₃ (1.3×10²¹ cm⁻³)", "H on O in α-Ga₂O₃"], "host": {"name": "α-Ga₂O₃", "space_group": "R-3c", "conventional_vectors_ang": {"a": [4.986, 0.0, 0.0], "b": [-2.493, 4.318, 0.0], "c": [0.0, 0.0, 13.444]}, "about": "Its lattice was relaxed beforehand in our DFT code, with r²SCAN.", "conduction_edge_at": "Γ", "valence_edge_at": "0.45 of the way from Γ to X"}, "cell": {"about": "One neutral dopant in a periodic cell with the undoped lattice, so the dopants form an ordered array, all of them substitutional, with no pairs, clusters or compensating defects. It doesn't show whether so much can be dissolved, or how much of it would be active in a real sample. In particular, one neutral dopant can't form a negative DX centre by taking another's electron.", "formula": "Ga32O47H", "nearest_dopants_apart_ang": 10.0, "vectors_ang": [[4.986, 8.635, 0.0], [4.986, -8.635, 0.0], [-4.986, -2.878, -8.962]]}, "structure": {"method": "r²SCAN in VASP 6.6.1 (our patched build), on a k-mesh of 3×3×3, through Γ, with our own optimiser. PBEsol first relaxed 6 starts with no symmetry in a cell of 80 atoms: the dopant on its site, with its neighbours moved out or in, with a bond broken in either of two ways, and shaken. r²SCAN then relaxed the lowest few there, each with the symmetry that it nearly had, and the best once more with no symmetry and a bond stretched. A form with less symmetry is taken only if it's lower by about 0.03 eV. In r²SCAN, a dopant whose valence differs from the replaced atom's began with a moment, and unless one is given lost it, or was lower without it. A hybrid's own relaxation, which wasn't run, might trap a carrier that this leaves free.", "site": "O site, beside 4 Ga", "point_group": "2", "keeps_the_site's_symmetry": true, "dopant's_move_ang": 0.29, "bonds_ang": ["Ga 1.830", "Ga 1.830", "Ga 2.425", "Ga 2.425"], "the_replaced_atom's_bonds_ang": ["Ga 1.927", "Ga 1.927", "Ga 2.071", "Ga 2.071"], "atoms_near_the_dopant_ang": ["H 0.000 0.000 0.000", "Ga 0.720 -1.446 0.860", "Ga 0.720 1.446 -0.860", "Ga -1.905 0.008 -1.501", "Ga -1.905 -0.008 1.501", "O 1.451 0.131 -2.239", "O 1.452 -0.131 2.239", "O -0.822 1.411 -2.209", "O -0.822 -1.411 2.209", "O 2.435 -1.309 0.003", "O 2.435 1.309 -0.003", "O -2.499 1.263 -0.009", "O -2.499 -1.263 0.009", "O -1.027 -1.529 -2.189", "O -1.027 1.529 2.189", "O -0.051 -2.986 0.007", "O -0.051 2.986 -0.007", "Ga 0.692 -1.439 -3.057", "Ga 0.692 1.439 3.057", "Ga -1.785 -2.874 -0.812", "Ga -1.786 2.873 0.812", "Ga 3.194 -0.002 -1.419", "Ga 3.194 0.002 1.419", "O 1.440 2.749 -2.251", "O 1.440 -2.749 2.251", "Ga 0.697 -1.440 3.676", "Ga 0.697 1.440 -3.676", "O 1.672 -2.880 -2.241", "O 1.672 2.880 2.241"]}, "lattice_strain": {"method": "r²SCAN in VASP 6.6.1 (our patched build): the doped cell's stress, less the undoped cell's and corrected for the plane waves' cutoff and the forces left on its atoms, over the host's stiffness. This is the strain that would free the cell, to first order, averaged over the dopant's orientations. It includes the free carriers' own effect. The bands below are at the undoped lattice, and the gap's further change is the undoped host's under this strain, in r²SCAN.", "known_error": "Against measured lattices, for 17 dopants in Si, Ge, diamond, GaAs, GaSb and two oxides, the median error in the strain over the dopants' density was 0.25 Å³, or 9%, with every sign right, which passed our check. In those oxides, Nb's in SrTiO₃ was 1% too large, and Sn's in In₂O₃ 37% too small. It has no layered host.", "mean_linear_strain_percent": 0.265, "by_axis_percent": {"across c": 0.284, "along c": 0.227}, "linear_strain_over_the_dopants'_density_ang3": 2.05, "gap's_further_change_eV": -0.09}, "bands": {"method": "Each method is a self-consistent run in VASP 6.6.1 (our patched build) on the structure above, with a Gaussian smearing of 0.08 eV and no spin–orbit coupling. Our own script unfolds its orbitals by projecting them on the host's Bloch states. A doped cell's band edge is where most of the weight of the host's edge state has gone, so the dopant's own states may lie in the gap beyond it. Where the dopant splits degenerate states, an edge or valley is the mean of those that fold onto one k-point of the cell. Changes are from the same cell with no dopant, and an edge's own shift is against the mean potential at the cores of the host's atoms beyond the dopant's neighbours. A share on an atom is that of the weight within all the atoms' spheres. Carriers count as free where over half of their orbital (or 35%, if that gives a whole number of them) lies on the host's few states nearest the edge, or nearly all on its nearest dozen, and the edge itself holds some. Two filled orbitals that share one such state evenly count as one. The plane waves reach 430 eV, with the PAW files Ga_d_GW, H_GW and O_GW. The undoped host's Fermi surface for that many carriers comes from fine k-meshes of its primitive cell, in the same method, at 0 K, and gives the rigid bands' values. The unfolded band's shift and slope at one pair of k-points then give the values with the dopant, and those with the same carriers in a uniform background in its place. Those points lie away from the array's Bragg planes, on HSE06's surface for the nearest of 0.5, 1, 2 or 3 carriers in the cell. An ordered array also slows an orbital just by mixing in the host's states that it folds nearby, as a random alloy wouldn't. So the slope is divided by that which the same mixture of up to 14 of the nearest would have in the rigid bands. The Fermi level and the edges keep the array's repulsion between those states, except among nearly level ones, whose mean is taken. The optical mass is ne²/ε₀ωp², with ωp unscreened, so a measured plasma edge lies lower by about √ε∞. It has no enhancement by phonons. None of these functionals has the carriers' dynamical screening, which narrows a real doped crystal's gap, and only the hybrid has part of their exchange. The array folds host states near the conduction edge onto each other, and the dopant's self-consistent potential mixes them. The scattering potential is the root-mean-square matrix element between those that first become nearly level, about 1.31 eV from the edge and 0.70 Å⁻¹ apart, times the cell's volume. Where a second band is nearly level at the same wavevector, the mean includes the element with it too, which may be zero by symmetry. In the Born approximation the rate of scattering between them goes as its square. It isn't a mobility, and says nothing of scattering between other states. It's left out where the dopant mixes them strongly with further levels.", "known_error": "The masses missed our check against measured plasma energies: for 10 pairs of host and dopant, HSE06's median error was 32%, and the meta-GGAs' 19 to 34%. In HSE06, Mo in In₂O₃ got no mass, and counts as a miss. P in Ge was within 1%, Sn in In₂O₃ about 10% too light, C in GaAs 45% too heavy, and Nb in SrTiO₃ 65% too light. Two labs' masses for Al in ZnO themselves differ by a factor of 1.8. The rise of the absorption edge, or of the Fermi level over the valence edge, missed our check: for 10 donors in oxides and GaN, HSE06's was always above the measured one, by a median of 0.24 eV, or 82%, and the meta-GGAs' by 0.23 to 0.29 eV. It had the right order in 39 of the 41 pairs of one lab's samples that differ by over 0.05 eV. The gap's narrowing by carriers missed our check: for Si in β-Ga₂O₃ and Zn in GaAs, HSE06 gave only about 12% of that inferred from measurements, and the meta-GGAs about 5%. In our tests on F in ZnO and Al in Si, a cutoff of 620 eV with finer grids moved the meta-GGAs' change of gap, Fermi level and mass by at most 1%. For Al in 54 atoms of Si, a finer k-mesh moved HSE06's by 3%, 1% and under 1%. The array's shape matters. For 147 dopants in two shapes of cell, scaled to one concentration, r²SCAN's change of gap differed by a median of 0.012 eV (28% of it), and for one in ten by over 0.04 eV, or more than its own size. Between two shapes of cell, for 120 donors and acceptors in r²SCAN, the dopant's effect on the Fermi level differed by a median of 0.006 eV (2% of its depth), and for one in ten by over 0.04 eV (9%). Its effect on the mass differed by under 4% of the mass for nine in ten. ", "HSE06, a screened hybrid": {"k_mesh": "2×2×2, shifted off Γ", "spin": "It was run without spin.", "outcome": "Each dopant gives 1 free electron to the host's conduction band, or 1.3×10²¹ cm⁻³.", "undoped_gap_eV": 4.616, "gap_change_eV": 0.086, "conduction_edge": {"shift_eV": 0.046, "weight_kept_percent": 94, "on_the_dopant_percent": 1.3}, "valence_edge": {"shift_eV": -0.039, "weight_kept_percent": 93, "on_the_dopant_percent": 1.0}, "free_electrons": {"with_the_dopant": {"fermi_level_above_the_conduction_edge_eV": 0.964, "fermi_level_above_the_valence_edge_eV": 5.665, "optical_mass_in_electron_masses": 0.595, "unscreened_plasma_energy_eV": 1.73}, "undoped_in_a_uniform_background": {"gap_change_eV": -0.138, "fermi_level_above_the_conduction_edge_eV": 1.335, "optical_mass_in_electron_masses": 0.411, "unscreened_plasma_energy_eV": 2.09}, "undoped_with_rigid_bands": {"fermi_level_above_the_conduction_edge_eV": 1.294, "optical_mass_in_electron_masses": 0.422, "optical_mass_by_axis": {"across c": 0.414, "along c": 0.439}, "unscreened_plasma_energy_eV": 2.06, "states_at_the_fermi_level_per_eV_cm3": 1.9e+21}}, "band_at_the_fermi_surface": {"slope_over_the_undoped_band's": 0.71, "with_only_the_seven_nearest_put_down_to_the_array": 0.7, "with_the_array's_own_slowing": 0.61, "weight_kept_percent": 67, "on_the_dopant_percent": 0.7, "mostly_in_its_shell": "p", "on_the_replaced_atom_when_undoped_percent": 1.0}, "scattering_potential_for_electrons_eV_ang3": 160.0, "notes": ["The dopant's effect on the Fermi level's depth is uncertain, as another method's note shows.", "The mass with the dopant is rough, and may change much with the cell, since the band keeps only 67% of its weight at the sampled k-points."]}, "r²SCAN, a meta-GGA": {"k_mesh": "3×3×3, through Γ", "spin": "It was run without spin.", "outcome": "Each dopant gives 1 free electron to the host's conduction band, or 1.3×10²¹ cm⁻³.", "undoped_gap_eV": 3.513, "gap_change_eV": 0.189, "conduction_edge": {"shift_eV": 0.148, "weight_kept_percent": 94, "on_the_dopant_percent": 1.5}, "valence_edge": {"shift_eV": -0.041, "weight_kept_percent": 93, "on_the_dopant_percent": 0.1}, "free_electrons": {"with_the_dopant": {"fermi_level_above_the_conduction_edge_eV": 0.913, "fermi_level_above_the_valence_edge_eV": 4.615, "optical_mass_in_electron_masses": 0.657, "unscreened_plasma_energy_eV": 1.65}, "undoped_in_a_uniform_background": {"gap_change_eV": -0.018, "fermi_level_above_the_conduction_edge_eV": 1.284, "optical_mass_in_electron_masses": 0.437, "unscreened_plasma_energy_eV": 2.02}, "undoped_with_rigid_bands": {"fermi_level_above_the_conduction_edge_eV": 1.28, "optical_mass_in_electron_masses": 0.438, "optical_mass_by_axis": {"across c": 0.43, "along c": 0.454}, "unscreened_plasma_energy_eV": 2.02, "states_at_the_fermi_level_per_eV_cm3": 2e+21}, "rigid_bands'_change_with_spin_orbit_coupling": {"fermi_level's_depth_eV": 0.0, "optical_mass_percent": 0}}, "band_at_the_fermi_surface": {"slope_over_the_undoped_band's": 0.67, "with_only_the_seven_nearest_put_down_to_the_array": 0.65, "with_the_array's_own_slowing": 0.56, "weight_kept_percent": 63, "on_the_dopant_percent": 0.7, "mostly_in_its_shell": "p", "on_the_replaced_atom_when_undoped_percent": 1.0}, "scattering_potential_for_electrons_eV_ang3": 150.0, "notes": ["The dopant's effect on the Fermi level's depth is uncertain. Against the uniform background it's -0.37 eV by the sampled k-points, but -0.20 eV by the two cells' own k-meshes, of a depth of 0.91 eV.", "The mass with the dopant is rough, and may change much with the cell, since the band keeps only 63% of its weight at the sampled k-points."]}, "TASK, a meta-GGA made for band gaps": {"k_mesh": "3×3×3, through Γ", "spin": "It was run without spin.", "outcome": "Each dopant gives 1 free electron to the host's conduction band, or 1.3×10²¹ cm⁻³.", "undoped_gap_eV": 4.579, "gap_change_eV": 0.144, "conduction_edge": {"shift_eV": 0.104, "weight_kept_percent": 95, "on_the_dopant_percent": 1.1}, "valence_edge": {"shift_eV": -0.039, "weight_kept_percent": 93, "on_the_dopant_percent": 0.1}, "free_electrons": {"with_the_dopant": {"fermi_level_above_the_conduction_edge_eV": 0.788, "fermi_level_above_the_valence_edge_eV": 5.51, "optical_mass_in_electron_masses": 0.794, "unscreened_plasma_energy_eV": 1.5}, "undoped_in_a_uniform_background": {"gap_change_eV": -0.036, "fermi_level_above_the_conduction_edge_eV": 1.214, "optical_mass_in_electron_masses": 0.445, "unscreened_plasma_energy_eV": 2.0}, "undoped_with_rigid_bands": {"fermi_level_above_the_conduction_edge_eV": 1.208, "optical_mass_in_electron_masses": 0.446, "optical_mass_by_axis": {"across c": 0.438, "along c": 0.465}, "unscreened_plasma_energy_eV": 2.0, "states_at_the_fermi_level_per_eV_cm3": 2e+21}}, "band_at_the_fermi_surface": {"slope_over_the_undoped_band's": 0.56, "with_only_the_seven_nearest_put_down_to_the_array": 0.54, "with_the_array's_own_slowing": 0.44, "weight_kept_percent": 52, "on_the_dopant_percent": 0.8, "mostly_in_its_shell": "p", "on_the_replaced_atom_when_undoped_percent": 1.0}, "notes": ["The dopant's effect on the Fermi level's depth is uncertain. Against the uniform background it's -0.43 eV by the sampled k-points, but -0.21 eV by the two cells' own k-meshes, of a depth of 0.79 eV.", "The mass with the dopant is rough, and may change much with the cell, since the band keeps only 52% of its weight at the sampled k-points."]}, "LAK, a meta-GGA made for gaps and bonding": {"k_mesh": "3×3×3, through Γ", "spin": "It was run without spin.", "outcome": "Each dopant gives 1 free electron to the host's conduction band, or 1.3×10²¹ cm⁻³.", "undoped_gap_eV": 3.834, "gap_change_eV": 0.177, "conduction_edge": {"shift_eV": 0.138, "weight_kept_percent": 95, "on_the_dopant_percent": 1.3}, "valence_edge": {"shift_eV": -0.04, "weight_kept_percent": 93, "on_the_dopant_percent": 0.1}, "free_electrons": {"with_the_dopant": {"fermi_level_above_the_conduction_edge_eV": 0.89, "fermi_level_above_the_valence_edge_eV": 4.901, "optical_mass_in_electron_masses": 0.675, "unscreened_plasma_energy_eV": 1.63}, "undoped_in_a_uniform_background": {"gap_change_eV": -0.014, "fermi_level_above_the_conduction_edge_eV": 1.261, "optical_mass_in_electron_masses": 0.437, "unscreened_plasma_energy_eV": 2.02}, "undoped_with_rigid_bands": {"fermi_level_above_the_conduction_edge_eV": 1.258, "optical_mass_in_electron_masses": 0.438, "optical_mass_by_axis": {"across c": 0.43, "along c": 0.455}, "unscreened_plasma_energy_eV": 2.02, "states_at_the_fermi_level_per_eV_cm3": 2e+21}}, "band_at_the_fermi_surface": {"slope_over_the_undoped_band's": 0.65, "with_only_the_seven_nearest_put_down_to_the_array": 0.64, "with_the_array's_own_slowing": 0.54, "weight_kept_percent": 62, "on_the_dopant_percent": 0.7, "mostly_in_its_shell": "p", "on_the_replaced_atom_when_undoped_percent": 1.0}, "scattering_potential_for_electrons_eV_ang3": 150.0, "notes": ["The dopant's effect on the Fermi level's depth is uncertain. Against the uniform background it's -0.37 eV by the sampled k-points, but -0.19 eV by the two cells' own k-meshes, of a depth of 0.89 eV.", "The mass with the dopant is rough, and may change much with the cell, since the band keeps only 62% of its weight at the sampled k-points."]}, "agreement": "The methods agree on the number of free carriers. At the undoped lattice the gap widens in HSE06, r²SCAN, TASK and LAK. Against the rigid bands', the optical mass rises in HSE06, r²SCAN, TASK and LAK."}, "run_times": ["PBEsol relaxation of a doped cell in VASP, 6 runs (80 atoms): 302 to 784 s each on 8 vCPUs (AMD EPYC, Intel Xeon).", "r²SCAN relaxation of a doped cell in VASP, 2 runs (80 atoms): 2,074 to 3,957 s each on 32 vCPUs (AMD EPYC, Intel Xeon).", "r²SCAN bands of the doped cell in VASP (80 atoms): 701 s on 32 vCPUs (AMD EPYC).", "r²SCAN bands of the undoped cell in VASP (80 atoms): 609 s on 32 vCPUs (AMD EPYC).", "r²SCAN bands of the undoped cell with carriers in a uniform background in VASP (80 atoms): 519 s on 32 vCPUs (Intel Xeon).", "TASK bands of the doped cell in VASP (80 atoms): 738 s on 32 vCPUs (Intel Xeon).", "TASK bands of the undoped cell in VASP (80 atoms): 518 s on 32 vCPUs (AMD EPYC).", "TASK bands of the undoped cell with carriers in a uniform background in VASP (80 atoms): 908 s on 32 vCPUs (AMD EPYC).", "LAK bands of the doped cell in VASP (80 atoms): 747 s on 32 vCPUs (AMD EPYC).", "LAK bands of the undoped cell in VASP (80 atoms): 775 s on 32 vCPUs (Intel Xeon).", "LAK bands of the undoped cell with carriers in a uniform background in VASP (80 atoms): 551 s on 32 vCPUs (AMD EPYC).", "HSE06 bands of the doped cell in VASP (80 atoms): 8,005 s on 32 vCPUs (AMD EPYC).", "HSE06 bands of the undoped cell in VASP (80 atoms): 6,828 s on 32 vCPUs (AMD EPYC).", "HSE06 bands of the undoped cell with carriers in a uniform background in VASP (80 atoms): 6,782 s on 32 vCPUs (Intel Xeon).", "r²SCAN stress of the doped cell in VASP (80 atoms): 1,442 s on 16 vCPUs (Intel Xeon).", "r²SCAN stress of the undoped cell in VASP (80 atoms): 972 s on 16 vCPUs (AMD EPYC)."]}